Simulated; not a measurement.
{"formula": "MgCdO2", "space_group": "R-3m", "property": "Seebeck coefficient against doping and temperature", "of": {"carriers": "holes"}, "method": {"name": "Boltzmann equation at a constant relaxation time, on HSE06's bands with spin–orbit coupling, as our own script fitted them to its levels and r²SCAN's", "program": "The DFT code and BoltzTraP2 26.3.1", "known_error": "In our only tests with gaps over 1 eV in r²SCAN, on three oxides and TiCoSb, whose gaps reach 2.2 eV, it fell short of all 14 measured coefficients, typically by a third."}, "notes": ["BoltzTraP2 interpolated the bands from 614 k-points that symmetry leaves distinct, and misses further points near the edges by about 2 meV.", "Each mass is that of one parabolic band with as many holes and the same conductivity or Seebeck coefficient.", "The values without an axis are for grains of all orientations side by side.", "While one sign of carrier conducts, the coefficient depends on how the relaxation time changes with energy, and not on its length. The second set of values has scattering in proportion to the density of states, which in doped crystals missed measurements by more, nearly always falling short, and sometimes had the wrong sign.", "Doping only moves the Fermi level in the static crystal's bands, which is crude at 10²¹ per cm³. Phonon drag and polarons are left out, and whether the crystal can be so doped or so heated isn't calculated.", "The remaining notes are on the crystal's structure and ground state.", "The gap of an oxide of Zn, Cd, In or tetravalent Sn in r²SCAN is often half the real one."], "caution": "Some of these results are doubtful; see the notes after them.", "structure": {"cell": {"a": 3.139, "c": 15.717}, "sites": [["Mg", "3a", 0, 0, 0], ["Cd", "3b", 0, 0, 0.5], ["O", "6c", 0, 0, 0.2604]], "relaxed_in": "r²SCAN", "starting_structure": "a calculated one from the Open Quantum Materials Database"}, "values": {"net_doping_per_cm3": [1e+18, 1e+19, 1e+20, 1e+21], "seebeck_coefficient_microvolt_per_K": {"300 K": [781, 583, 385, 193], "600 K": [850, 652, 454, 256], "900 K": [887, 689, 490, 292]}, "seebeck_coefficient_with_scattering_by_density_of_states_microvolt_per_K": {"300 K": [740, 542, 346, 168], "600 K": [826, 628, 430, 236], "900 K": [866, 667, 469, 272]}, "seebeck_coefficient_by_axis_microvolt_per_K": {"a": {"300 K": [778, 580, 382, 191], "600 K": [853, 654, 456, 260], "900 K": [894, 696, 497, 300]}, "c": {"300 K": [784, 586, 388, 194], "600 K": [848, 650, 452, 254], "900 K": [882, 683, 485, 287]}}, "conductivity_over_relaxation_time_1e18_per_ohm_m_s": {"300 K": [0.023, 0.23, 2.3, 22], "600 K": [0.021, 0.21, 2.1, 21], "900 K": [0.02, 0.2, 2.0, 19]}, "conductivity_over_relaxation_time_by_axis_1e18_per_ohm_m_s": {"a": {"300 K": [0.014, 0.14, 1.4, 14], "600 K": [0.013, 0.13, 1.3, 13], "900 K": [0.013, 0.13, 1.3, 13]}, "c": {"300 K": [0.039, 0.39, 3.9, 39], "600 K": [0.037, 0.37, 3.7, 36], "900 K": [0.034, 0.34, 3.4, 33]}}, "fermi_level_below_the_valence_band_top_eV": {"300 K": [-0.17, -0.11, -0.05, 0.02], "600 K": [-0.39, -0.27, -0.15, -0.03], "900 K": [-0.63, -0.45, -0.28, -0.09]}, "conductivity_mass_in_electron_masses": {"300 K": [1.2, 1.2, 1.2, 1.3], "600 K": [1.3, 1.3, 1.3, 1.4], "900 K": [1.4, 1.4, 1.4, 1.4]}, "seebeck_mass_in_electron_masses": {"300 K": [9.3, 9.3, 9.3, 9.0], "600 K": [7.9, 7.9, 7.9, 7.7], "900 K": [7.0, 7.0, 7.0, 6.9]}, "highest_power_factor_over_relaxation_time_1e10_W_per_m_K2_s": {"300 K": 83, "600 K": 140, "900 K": 170}, "doping_at_that_power_factor_per_cm3": {"300 K": 1e+21, "600 K": 1e+21, "900 K": 1e+21}, "seebeck_coefficient_at_that_power_factor_microvolt_per_K": {"300 K": 193, "600 K": 256, "900 K": 292}, "gap_of_these_bands_eV": 2.93}, "ground_state": {"method": "r²SCAN", "program": "dft", "energy_above_hull_meV_per_atom": 59, "magnetic_order": "none"}, "notes_on_the_results": {"notes": ["The bands are r²SCAN's, corrected by a fit to HSE06's own levels at 64 k-points. Near the edges the fit misses a point that is left out of it by about 2 meV, on average.", "The bands have a gap of 2.93 eV, against a gap of 2.06 eV in r²SCAN with spin–orbit coupling.", "Within 0.3 eV of their top, the valence bands have maxima at a point near k = (0.18, 0.19, 0.02) (6 valleys), at the zone-boundary point k = (0, 0, 1.5) (one valley, shared by 2 bands, 0.05 eV lower) and at a point near k = (0, 0.33, 0.9) (6 valleys, 0.28 eV lower). Here k is in the reciprocal axes of the conventional cell. Valleys with a barrier of under 15 meV between them count as one.", "The highest power factor is sought among the dopings of 10¹⁷ to 10²¹ per cm³ that give the coefficient the carriers' own sign, and leave the Fermi level within 0.5 eV of the gap. At 300, 600 and 900 K it is still rising at one of those limits."]}, "run_times": {"this_property": ["r²SCAN+SOC single point with band energies, 3 runs (4 atoms, 256 k-points): from 8 s (bands at 16 k-points) to 12 s (bands at 98 k-points) on 4 vCPUs (AMD EPYC), summing to 28 s.", "r²SCAN+SOC single point with band energies, 2 runs (4 atoms, 256 k-points): 8 s (bands at 221 k-points) and 11 s (bands at 295 k-points) on 16 vCPUs (AMD EPYC).", "Gaussian-process model of a hybrid's correction to the bands, 3 runs: 2 s each on 4 vCPUs (AMD EPYC), summing to 6 s.", "HSE06+SOC single point with band energies, 2 runs (4 atoms, 108 k-points, light settings): 21 s (bands at 20 k-points) and 22 s (bands at 28 k-points) on 16 vCPUs (AMD EPYC).", "BoltzTraP2, band interpolation and Boltzmann transport (4 atoms, 6 bands, 614 irreducible k-points): 15 s on 4 vCPUs (AMD EPYC).", "BoltzTraP2, band interpolation and search for valleys (4 atoms, 6 bands, 614 irreducible k-points): 9 s on 4 vCPUs (AMD EPYC).", "Together these used 20 vCPU-minutes."]}}